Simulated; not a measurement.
{"formula": "Fe2(SeO3)3", "space_group": "P6_3/m", "property": "relaxed structure and ground state", "method": {"name": "AM05", "program": "VASP 6.6.1", "in_general": "The crystal is relaxed with density functional theory in VASP, a plane-wave PAW code, using AM05, a GGA functional, with spin. DFT starts from a learned potential's guess (PET-MAD or PET-OMat) where that lies near the starting structure, and from the starting structure too where the guess goes far. A few collinear magnetic orders are tried wherever a moment survives, and the relaxation keeps the starting symmetry unless such an order lowers it. All this is at 0 K, for perfectly ordered crystals, without zero-point energy, spin–orbit coupling, a Hubbard U or long-range dispersion forces. VASP gives the energies, forces and stresses, and our own optimiser moves the atoms and the cell, with the stress corrected for the finite cutoff."}, "values": {"volume_Å3_per_atom": 14.83, "density_g_per_cm3": 3.94, "band_gap_eV": 0.96, "least_direct_gap_eV": 1.02, "magnetic_order": "antiferromagnetic", "net_spin_moment_μB_per_formula_unit": 0.0, "largest_atomic_spin_moment_μB": 3.61}, "structure": {"cell": {"a": 8.054, "c": 7.391}, "sites": [["Fe", "4f", "1/3", "2/3", 0.0464], ["Se", "6h", 0.3113, 0.0329, 0.25], ["O", "6h", 0.1234, 0.5246, 0.25], ["O", "12i", 0.1783, 0.7533, 0.5695]], "relaxed_in": "AM05", "starting_structure": "a measured one from the Crystallography Open Database", "before_relaxation": {"space_group": "P6_3/m", "cell": {"a": 7.872, "c": 7.326}, "sites": [["Fe", "4f", "1/3", "2/3", 0.0461], ["Se", "6h", 0.3037, 0.0338, 0.25], ["O", "6h", 0.1197, 0.5204, 0.25], ["O", "12i", 0.1794, 0.7627, 0.5707]]}}, "measured": ["Measured at an unlisted temperature: a = 7.872 Å and c = 7.326 Å (Kovrugin et al., The Journal of Physical Chemistry C, 2016; COD 1542288). The relaxed volume is 5.6% larger. In the measured cell, the relaxed fractional coordinates put every atom within 0.08 Å of its measured place."], "notes_on_the_results": {"notes": ["Relaxed Fe₂(SeO₃)₃: space group P6_3/m, 28 atoms in the primitive cell, 14.83 Å³ per atom, 3.94 g/cm³", "Neighbours: Fe has 6 O (3 at 1.91 and 3 at 2.12 Å) [FeO₆ octahedron, uneven bonds, angles 75 to 101°]. Se has 3 O (2 at 1.71 and 1 at 1.74 Å) [SeO₃ trigonal pyramid]. O1 has 1 Se at 1.74 Å and 2 Fe at 2.12 Å. O2 has 1 Se at 1.71 Å and 1 Fe at 1.91 Å (Se–O–Fe 145°). The shortest Fe–Fe distance is 3.01 Å.", "Elemental O couldn't be calculated in AM05, so there is no formation energy.", "Magnetism: antiferromagnetic, with no net moment. Spins are opposed in all of the Fe–Fe pairs at 3.01 Å. The spins form alternating (111) layers, 1.8 Å apart. The moments within atomic spheres, whose radii are about 0.4 of each atom's shortest bond and so grow with it, are Fe ±3.61, O2 ±0.10 μB.", "This is the lowest state found from ten collinear starts. On the structure relaxed from parallel spins, rougher runs with fewer k-points give the states these energies in meV per Fe, by the share of Fe–Fe pairs that are opposed: this order (all at 3.01 Å and none at 4.70 Å), −88; all at 3.01 Å and 1/3 at 4.70 Å, −81; all at 3.01 Å and 2/3 at 4.70 Å, −74; all at 3.01 Å and all at 4.70 Å, −67; parallel, 0. With each relaxed and with the full k-points, this state lies 90 meV per Fe below parallel spins. The list leaves out further states, from −52 up.", "Band gap (AM05): 0.96 eV, indirect, from a point near k = (0.33, 0.33, 0.12) to Γ. The least direct gap is 1.02 eV, at a point near k = (0.14, 0.14, 0.17). Here k is in the reciprocal axes of the conventional cell."]}, "run_times": {"this_calculation": ["The learned potential PET-OMat, first guess at the structure, which DFT may not use (28 atoms): 10 s on 4 vCPUs (AMD EPYC).", "VASP, AM05 single point, 15 runs: from 67 s (28 atoms, 3×3×3 k-mesh, light settings) to 3.4 h (56 atoms, 24 k-points, spin-polarised, light settings) on 32 vCPUs, summing to 4.7 h.", "The learned potential PET-OMat, finite-difference Hessian to precondition DFT's relaxation, 4 runs (28 atoms): 9 to 14 s each on 4 vCPUs (Intel Xeon), summing to 43 s.", "VASP, AM05 relaxation, 4 runs (28 atoms): from 9.7 min (80 k-points, 5 steps) to 35 min (36 k-points, 8 steps) on 32 vCPUs, summing to 93 min.", "VASP, AM05 single point with band energies (28 atoms, 4×4×4 k-mesh, bands at 181 k-points, spin-polarised): 51 min on 32 vCPUs (AMD EPYC).", "Together these used 228 vCPU-hours."]}}